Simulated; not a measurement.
{"formula": "SrPdAgSn2", "space_group": "I-4m2", "property": "optical response and colour of a metal", "method": {"name": "r²SCAN", "program": "dft", "known_error": "In our tests on 21 metals, its reflectance near 633 nm missed the measured one by 4 percentage points in the median, but by 19 to 28 in copper, TiN and AuAl₂, and in an earlier test by 38 in VN."}, "notes": ["The spectrum is that of independent particles, without local fields or spin–orbit coupling. The free electrons' damping isn't calculated, but taken as 0.1 eV. The transitions between bands are smeared by 0.1 eV, and their lifetimes, which would smooth peaks and dips, are left out.", "A reflectance is a flat surface's at normal incidence, and the colour is that of its mirror reflection in daylight. They and ε are means over polarisations. The film is free-standing and has that mean ε, and the sunlight is AM1.5G. The sphere is far smaller than the wavelength, and a value for a range is a mean over photon energy. The dip is the lowest clear local minimum from 390 to 750 nm, and its place is only rough.", "r²SCAN puts the filled d bands of Ag too high, so any transitions from them begin too low, in a true metal by some tenths of an eV.", "The lowest plasmon is taken as the first energy at which ε₁ rises through zero with an ε₂ under 2, or under 5 if that zero is sharp. The strongest peak of energy loss can lie far higher. Over 8 eV ε₁ often grazes zero, so the plasmon can be many eV wide, and another zero could have counted. Its energy hasn't been tested against measurement."], "values": {"unscreened_plasma_energy_of_free_electrons_eV": 5.41, "least_unscreened_plasma_energy_over_polarisations_eV": 5.01, "polarisation_of_plasmon_and_onset": "along c", "lowest_plasmon_eV": 11.96, "interband_onset_eV": null, "reflectance_percent": {"450 nm": 50, "550 nm": 39, "633 nm": 50, "650 nm": 53}, "permittivity_at_633_nm": {"ε1": -3.6, "ε2": 7.9}, "dip_in_reflectance": {"wavelength_nm": 520, "reflectance_percent": 38}, "interband_ε2": {"0.5 eV": 35, "0.75 eV": 15, "1 eV": 12, "1.25 eV": 11, "1.5 eV": 9.9, "2 eV": 7.0, "3 eV": 9.4, "5 eV": 5.5}, "plasmonic_quality_−ε1/ε2_at_633_nm": 0.46, "colour_CIELAB": {"L*": 70, "a*": 10, "b*": -7, "C*": 12}, "sunlight_absorbed_by_an_opaque_piece_percent": 42, "daylight_through_a_10_nm_film_percent": 48, "width_of_hyperbolic_range_eV": 0.0, "absorption_of_a_small_sphere_in_water_um2_per_um3": {"400 to 700 nm": 24, "700 to 1350 nm": 8.9}, "mean_interband_ε2_from_800_to_2500_nm": 14}, "structure": {"cell": {"a": 4.732, "c": 11.027}, "sites": [["Sr", "2a", 0, 0, 0], ["Pd", "2c", 0, 0.5, 0.25], ["Ag", "2d", 0, 0.5, 0.75], ["Sn", "4e", 0, 0, 0.3697]], "relaxed_in": "r²SCAN", "starting_structure": "a calculated one from the Alexandria database"}, "ground_state": {"method": "r²SCAN", "program": "dft", "energy_above_hull_meV_per_atom": 44, "magnetic_order": "none"}, "notes_on_the_results": {"notes": ["The free electrons' plasma energy is 5.41 eV (5.0 across c and 6.1 along c). The plasmon is given for light polarised along c, where the crystal conducts best. That polarisation's ε₁ first rises through zero at 3.55 eV, but with an ε₂ of 6.5 that is too damped to count as a plasmon. The lowest zero that is sharp, or has little loss, is the plasmon at 11.96 eV.", "Up to 8 eV, the mean ε₂ of the transitions between bands has a local peak of 15 at 2.7 eV. For light polarised along c, the ε₂ of the transitions between bands is already over 1 at 0.3 eV, the lowest energy that is looked at, so no onset is given. A clear window, in which it stays under 1 just above the plasmon, is looked for only where the plasmon lies under 5 eV.", "At 633 nm, by axis, ε is −0.93 + 7.9i across c and −9.0 + 8.0i along c. Depending on the polarisation, it reflects 41% across c and 68% along c, a contrast of 27 points.", "Between 0.5 and 5 eV, a small sphere of it in water absorbs with its most prominent peak at 2.24 eV, where its cross-section for each volume is 24 μm² per μm³ and ε is −3.9 + 5.4i for the polarisation that absorbs most. By 5 eV that cross-section has risen further, to 84. The sphere's plasmon needs ε₁ near −3.5 and a small ε₂.", "From 2.00 eV to 2.73 eV, ε₁ is negative for one polarisation and positive for another, and that is the widest of several such stretches. But to count as hyperbolic it has to be larger in size than ε₂ in both, and no such range is 0.05 eV wide. Within that stretch it comes nearest at 2.27 eV, where ε is 5.2 + 8.7i across c and −3.3 + 5.5i along c."]}, "run_times": {"this_property": ["r²SCAN single point with independent-particle optics (5 atoms, 512 k-points, 84 bands, k·p interpolation between the k-points): 66 s on 4 vCPUs (Intel Xeon)."]}}